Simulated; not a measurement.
{"formula": "KZnF3", "space_group": "Pm-3m", "property": "the elastic constants, and the bulk, shear and Young's moduli", "method": {"name": "small strains, starting from the crystal as relaxed in r²SCAN+D3", "program": "our DFT code", "run_in": "r²SCAN+D3", "as_run": ["Our DFT code strained the relaxed crystal, in r²SCAN+D3."], "in_general": "The cell is strained slightly along each independent direction, its atoms are relaxed, and the elastic constants are read from the stresses, in the ground state's own method and magnetic order. The moduli are Hill's means for a dense polycrystal at 0 K. They say how a perfect crystal gives at first, and nothing of when it yields or breaks. Our DFT code, VASP or ABINIT gives the forces and stresses, and our own scripts fit the constants to them. Outside our DFT code they also relax the atoms, and they correct VASP's stress for its cutoff."}, "notes": ["Our DFT code strained the relaxed crystal, in r²SCAN+D3."], "structure": {"cell": {"a": 4.031}, "sites": [["K", "1a", 0, 0, 0], ["Zn", "1b", 0.5, 0.5, 0.5], ["F", "3c", 0, 0.5, 0.5]], "relaxed_in": "r²SCAN+D3", "starting_structure": "a measured one from the Crystallography Open Database"}, "values": {"bulk_modulus_in_GPa": 87, "shear_modulus_in_GPa": 41, "Young's_modulus_in_GPa": 107}, "notes_on_the_results": {"notes": ["Elastic constants in GPa (atoms relaxed under strains of about 1%): C₁₁ = 150, C₁₂ = 55.5, C₄₄ = 37.4.", "A polycrystal, by Hill's mean: bulk modulus 87.2 GPa, shear modulus 41.1 GPa, Young's modulus 107 GPa, Poisson's ratio 0.30."]}, "run_times": {"this_calculation": ["Our DFT code, r²SCAN+D3 relaxation in a fixed cell for the elastic constants, 2 runs (5 atoms, 7×7×7 k-mesh, 1 step): 9 to 10 s each on 4 vCPUs (AMD EPYC)."]}}